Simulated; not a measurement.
{"fragment": "H", "formula": "H", "covered_by": "B*, 18 in the cell, or 16.2 a nm²", "face": "Mo(321)", "about": "Part of a network of reactions for the thermal atomic layer deposition of Mo on itself. The slab was cut from the crystal at rev-vdW-DF2's lattice (a = 3.149 Å), and is 8.2 Å thick, with its lowest 45% of atoms held. It has narrow (110) terraces, between close-packed steps. In rev-vdW-DF2's tests of this slab with Cl, CO and an adatom, a finer k-mesh than the energies' moved an energy of adsorption by up to 0.02 eV (0.9%), a wider cell (where the site was the same) by 0.010 eV (0.5%), and more held layers by 0.007 eV (0.4%), where the percentages are of those energies' mean size.", "method": "Plane-wave PAW DFT in our DFT code. rev-vdW-DF2 made the structures and vibrations, from starts that learned potentials proposed, and r²SCAN+rVV10, optB88-vdW and RPBE are single points on those structures. optB88-vdW is close kin to rev-vdW-DF2, so their agreement shows little. RPBE has no dispersion, so it binds large fragments too weakly, to the slab and to each other. A star marks what is adsorbed. Energies are electronic, with no zero-point energy unless they say so. PET-MAD ran with D3 dispersion. The slab is Mo66, with its lowest 30 atoms held, in a cell of 1.11 nm² by 25 Å, with a dipole correction. Its k-mesh is 2×2 shifted for structures and 3×3 for energies, which are extrapolated from a Gaussian smearing of 0.2 eV. Each energy had a search for lower electronic states. rev-vdW-DF2's also tested for a magnet, and the other methods have spin only where it found one. In a bond or a structure the slab's atoms are marked (s) and the layer's (l), and z is from the slab's highest atom under the layer alone. Atoms count as bonded within 1.22 times the sum of their covalent radii plus 0.1 Å, and hollows of different stacking aren't told apart. Wavenumbers are with the slab held still, so by the reduced mass the stretch of a bond to one of its atoms is too low, by up to about half where that atom is much the lighter. The layer is held still too, so the stretch of a heavy atom's bond to one of its light atoms can be several times too low. The layer serves as the surface. Its atoms stay near their places in the lowest arrangement found in which all touch the slab, and none of the slab's moves by over about 1.8 Å. Each energy is taken against that layer alone. Whatever the equation names is added to the whole layer. Whether such a layer would form, or last at a process's temperature, isn't tested here.", "the_layer_alone_in_rev-vdW-DF2": {"copies_by_their_bonds": {"B to 3 Mo": 10, "B to 4 Mo": 6, "B to 5 Mo": 2}, "contacts_of_bonding_length_between_copies": {"B–B": 26}, "it_rebuilds_the_face": "It moves atoms of the slab by up to about 1.2 Å."}, "known_errors": ["Against 9 binding energies of H, O and small molecules on Ru, Rh and Ir, derived from measurements, the mean absolute error was 0.33 eV (29% of the mean size) in rev-vdW-DF2, 0.49 (43%) in r²SCAN+rVV10, 0.33 (29%) in optB88-vdW and 0.29 (25%) in RPBE. In rev-vdW-DF2, all of them were too strong. RPBE's error is mostly that of NH₃ and two alkanes, which it binds too weakly or not at all. In rev-vdW-DF2, 7 differences between them of over 0.2 eV (0.61 on average) were 25% off, and 100% had the right sign. So rev-vdW-DF2 missed our pass mark (0.2 eV and 25%, with differences under 50% off and 85% right in sign). Trends between faces are barely tested. No measured case had a halogen, a precursor or a large ligand, or was on Mo or a compound.", "That check is of clean faces. Among spectators only two values were checked, water's binding among O on Ru and CO's barrier to burning among O on Rh (with 0.44 of a layer, against the measured 0.5), and the mean absolute error was 0.18 eV (20% of the mean size) in rev-vdW-DF2, 0.33 (37%) in r²SCAN+rVV10, 0.18 (21%) in optB88-vdW and 0.27 (30%) in RPBE. These are too few for a pass.", "A lower arrangement may exist. A fragment that is no step's reactant has seldom had such a start.", "Of 161 random states and tops on covered faces, a search twice as long from another seed found one lower by over 0.1 eV for 29 (18%), by 1.12 eV at most, and only a higher one for 25. It found one for 1 of the 2 that had none.", "In 14 random cases with no spin in the narrower cells, VASP's r²SCAN+rVV10 gave the saddles' heights over their two ends within 0.008 eV of this program's on average (1.0% of their mean size), and 0.04 eV at worst."], "search": "The learned potential PET-MAD relaxed 32 starts. Another learned potential relaxed the lowest again, with more starts. DFT relaxed 5 of the proposed structures.", "reaction": "0.5 H2(g) → H*", "its_energy_eV": {"covered": {"rev-vdW-DF2": -0.64, "r²SCAN+rVV10": -0.72, "optB88-vdW": -0.58, "RPBE": -0.48, "range": "0.24 eV, 40% of their mean size (0.14 eV without RPBE)", "signs": "agree"}, "clean": {"rev-vdW-DF2": -0.77, "r²SCAN+rVV10": -0.9, "optB88-vdW": -0.75, "RPBE": -0.69}}, "rise_from_the_clean_face_eV": {"rev-vdW-DF2": 0.13, "r²SCAN+rVV10": 0.17, "optB88-vdW": 0.17, "RPBE": 0.21, "range": "0.08 eV, 47% of their mean size (0.04 eV without RPBE)", "signs": "agree"}, "in_rev-vdW-DF2": {"bonded": "H to 3 Mo", "bonded_on_the_clean_face": "H to 2 Mo", "bonds_to_the_slab_Å": {"H1–Mo(s)": [1.93, 1.96, 1.97]}, "bader_charge_e": -0.42, "work_function_eV": {"the_layer_alone": 5.0, "with_it": 4.99}, "wavenumbers_cm-1": "970 1039 1152", "structure_Å": "H1 0.00 0.00 0.21; Mo(s) -1.02 -0.79 -1.22; Mo(s) -0.29 1.83 -0.42; Mo(s) 1.84 -0.04 -0.47"}, "run_times": ["a search for a fragment's layers with the learned potential PET-MAD (92 atoms): 2,033 s on 16 vCPUs (AMD EPYC).", "anneals by molecular dynamics, and relaxations with a learned potential, and not DFT (84 atoms): 122 s on one shared H100.", "relaxations with a learned potential, and not DFT, 2 runs (84 to 85 atoms): 2 to 3 s each on one shared H100.", "rev-vdW-DF2 relaxation of a slab in our DFT code, 9 runs (84 to 85 atoms): 67 to 304 s each on 16 vCPUs (AMD EPYC, Intel Xeon).", "rev-vdW-DF2 single point on a slab in our DFT code, with a search for lower electronic states, 4 runs (84 to 85 atoms): 40 to 456 s each on 16 vCPUs (AMD EPYC, Intel Xeon).", "a search for a fragment's poses with the learned potential PET-MAD (85 atoms): 112 s on 16 vCPUs (Intel Xeon).", "r²SCAN+rVV10 single point on a slab in our DFT code, with a search for lower electronic states, 2 runs (84 to 85 atoms): 159 to 192 s each on 16 vCPUs (AMD EPYC).", "optB88-vdW single point on a slab in our DFT code, with a search for lower electronic states, 2 runs (84 to 85 atoms): 57 to 105 s each on 16 vCPUs (AMD EPYC, Intel Xeon).", "RPBE single point on a slab in our DFT code, with a search for lower electronic states, 2 runs (84 to 85 atoms): 61 to 144 s each on 16 vCPUs (Intel Xeon).", "rev-vdW-DF2 force constants of an adsorbate by finite differences in our DFT code (85 atoms): 200 s on 16 vCPUs (Intel Xeon)."]}